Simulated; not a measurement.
{"formula": "Ta5Al3", "space_group": "Cmmm", "property": "plasma frequency and Fermi velocity", "method": {"name": "r²SCAN", "program": "The DFT code and BoltzTraP2 26.3.1", "known_error": "In our tests on 28 metals, its plasma frequencies missed the measured ones by 13% in the median and were mostly too high, most of all in the magnets Fe and FeSn, at 1.7 and 2.6 times the measured."}, "notes": ["BoltzTraP2 interpolated the bands from 4466 irreducible k-points. The sums over the Fermi surface are at 300 K, without spin–orbit coupling. The plasma frequency is Drude's, unscreened. All electrons are taken to have one mean free path λ, which isn't calculated. Correlations that make electrons heavier are left out."], "caution": "The crystal's structure or ground state is in some doubt; see the notes after the results.", "values": {"plasma_frequency_eV": 3.71, "rms_fermi_velocity_1e5_m_per_s": 4.0, "resistivity_times_mean_free_path_1e-16_ohm_m2": 15.4, "lowest_plasma_frequency_eV": 3.43, "highest_plasma_frequency_eV": 3.98, "resistivity_times_mean_free_path_along_best_axis_1e-16_ohm_m2": 14.0, "resistivity_times_mean_free_path_along_worst_axis_1e-16_ohm_m2": 18.5}, "structure": {"cell": {"a": 8.578, "b": 8.713, "c": 3.642}, "sites": [["Ta", "2a", 0, 0, 0], ["Ta", "4e", 0.25, 0.25, 0], ["Ta", "4h", 0.2565, 0, 0.5], ["Al", "2b", 0.5, 0, 0], ["Al", "4j", 0, 0.2486, 0.5]], "relaxed_in": "r²SCAN", "starting_structure": "a calculated one from the Alexandria database"}, "ground_state": {"method": "r²SCAN", "program": "dft", "energy_above_hull_meV_per_atom": 72, "magnetic_order": "none"}, "notes_on_the_results": {"notes": ["The plasma frequency is 3.98 eV along c, 3.70 along a and 3.43 along b, with a root mean square of 3.71. On their own k-mesh, these sums have 0.56 states per eV and atom at the Fermi level.", "The resistivity times λ is 14.0 × 10⁻¹⁶ Ω m² along c, 14.3 along a and 18.5 along b, with a harmonic mean of 15.4.", "The remaining notes are on the crystal's structure and ground state.", "Another structure of this formula, one from Alexandria in space group I4/mcm, lies 28 meV per atom below the crystal."]}, "run_times": {"this_property": ["r²SCAN single point with band energies (8 atoms, 350 k-points, bands at 97 k-points): 15 s on 4 vCPUs (Intel Xeon).", "r²SCAN single point with band energies, 10 runs (8 atoms, 350 k-points): from 7 s (bands at 320 k-points) to 23 s (bands at 1,664 k-points) on 16 vCPUs (Intel Xeon), summing to 2.1 min.", "BoltzTraP2, band interpolation and Boltzmann transport, 4 runs (8 atoms, 6 bands): from 3 s (97 irreducible k-points) to 14 s (1,664 irreducible k-points) on 4 vCPUs (Intel Xeon), summing to 25 s.", "BoltzTraP2, band interpolation and Boltzmann transport (8 atoms, 6 bands, 4,466 irreducible k-points): 58 s on 32 vCPUs (Intel Xeon).", "Together these used 67 vCPU-minutes."]}}